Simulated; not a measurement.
{"formula": "MgGa2TeO6", "space_group": "C2/c", "property": "relaxed structure and formation energy", "method": {"name": "r²SCAN", "program": "dft", "known_error": "On oxides and halides in our tests, it missed measured formation enthalpies by 0.07 eV per atom and volumes by 1% on average. Its competing phases and elements may have used any of our builds. Put on one zero, their energies agreed within 0.13 meV per atom in nine of ten, but about one magnetic run in fifty ended in another state."}, "notes": ["A learned potential took the relaxation's first steps, and DFT finished it. No distortion of lower symmetry was looked for, except any that an order of spins or orbitals brings, so the crystal may be unstable against one.", "The values with spin–orbit coupling rest on a further run, with no atom moved. All the others leave it out.", "The hull is built from a list of measured and predicted phases of these elements, in the same method. Most of those were relaxed by a learned potential and then loosely by DFT, which in a few left the potential's cell as it was.", "A label such as O1 counts that element's sites, in the structure's order.", "The formation energy is relative to hcp Mg, α-Ga, trigonal Te and O₂ molecules.", "Our list of phases has no other structure of this formula, so none was compared.", "The gap in r²SCAN is typically 20 to 30% too narrow, by our tests."], "structure": {"cell": {"a": 10.369, "b": 8.609, "c": 5.509, "beta": 103.03}, "sites": [["Mg", "4e", 0, 0.0926, 0.25], ["Ga", "8f", 0.2126, 0.4009, 0.2628], ["Te", "4e", 0, 0.7174, 0.25], ["O", "8f", 0.0994, 0.1075, 0.6406], ["O", "8f", 0.1173, 0.2358, 0.1021], ["O", "8f", 0.1658, 0.4303, 0.559]], "relaxed_in": "r²SCAN", "before_relaxation": {"source": "a calculated one from the Alexandria database", "space_group": "C2/c", "cell": {"a": 10.392, "b": 8.81, "c": 5.556, "beta": 102.8}, "sites": [["Mg", "4e", 0, 0.092, 0.25], ["Ga", "8f", 0.2097, 0.4016, 0.2642], ["Te", "4e", 0, 0.719, 0.25], ["O", "8f", 0.1004, 0.1058, 0.6401], ["O", "8f", 0.1173, 0.2363, 0.1046], ["O", "8f", 0.1607, 0.4314, 0.5605]]}}, "values": {"formation_energy_eV_per_atom": -1.951, "energy_above_hull_meV_per_atom": 57, "cohesive_energy_eV_per_atom": 4.62, "band_gap_eV": 3.45, "gap_is_direct": false, "least_direct_gap_eV": 3.47, "density_g_per_cm3": 5.37, "volume_Å3_per_atom": 11.98, "magnetic_order": "none", "formation_energy_with_spin_orbit_eV_per_atom": -1.945, "band_gap_with_spin_orbit_eV": 3.41, "least_direct_gap_with_spin_orbit_eV": 3.44, "dimensions_of_bonding": 3, "is_polar": false, "nearest_neighbours_Å": {"Ga–O": 1.82, "Te–O": 1.99, "Mg–O": 2.03}, "neighbours": {"Mg": "6 O (2 at 2.03, 2 at 2.16 and 2 at 2.17 Å) [MgO₆ octahedron, angles 74 to 105°]", "Ga": "4 O at 1.82 to 1.90 Å [GaO₄ tetrahedron, angles 103 to 121°]", "Te": "4 O (2 at 1.99 and 2 at 2.08 Å)", "O1": "1 Ga at 1.90 Å, 1 Te at 1.99 Å and 2 Mg at 2.16 and 2.17 Å", "O2": "1 Ga at 1.84 Å, 1 Mg at 2.03 Å and 1 Te at 2.08 Å", "O3": "2 Ga at 1.82 and 1.83 Å (125° apart)"}, "shortest_distances_of_other_pairs_Å": {"Mg–Mg": 3.18, "Ga–Ga": 3.24, "Mg–Ga": 3.42}, "lowest_mixture_of_other_formulas": [{"formula": "Mg2Te3O8", "space_group": "C2/c", "share_of_atoms": 0.433, "formation_energy_eV_per_atom": -1.742, "structure_is_from": "the Materials Project"}, {"formula": "Ga2O3", "space_group": "C2/m", "share_of_atoms": 0.333, "formation_energy_eV_per_atom": -2.087, "structure_is_from": "the Materials Project"}, {"formula": "MgGa2O4", "space_group": "P4_122", "share_of_atoms": 0.233, "formation_energy_eV_per_atom": -2.393, "structure_is_from": "OQMD"}], "energy_above_that_mixture_meV_per_atom": 57}, "notes_on_the_results": {"notes": ["Through its 6 O, Mg shares edges with 2 Mg and 3 Te, and corners with 6 Ga. Through its 4 O, Ga shares corners with 3 Mg, 2 Ga (Ga–O–Ga 125°) and 2 Te. Through its 4 O, Te shares edges with 3 Mg, and corners with 4 Ga.", "No moments survive from a start with parallel spins.", "The band gap is indirect, from a point near k = (0.22, 0.72, −0.19) to the zone-boundary point k = (1, 0, 0). The least direct gap lies at the zone-boundary point k = (1, 0, 0). Here k is in the reciprocal axes of the conventional cell."]}, "run_times": {"relaxation_and_ground_state": ["The learned potential PET-MAD, first guess at the structure, which DFT may not use (20 atoms): 14 s on 4 vCPUs (AMD EPYC).", "r²SCAN single point, 2 runs (20 atoms): 8 s (30 k-points) and 15 s (48 k-points, spin-polarised) on 4 vCPUs (AMD EPYC).", "r²SCAN single point (20 atoms, 180 k-points): 12 s on 16 vCPUs (AMD EPYC).", "r²SCAN relaxation (20 atoms, 48 k-points, 7 steps): 13 s on 16 vCPUs (AMD EPYC).", "r²SCAN single point with band energies (20 atoms, 48 k-points, bands at 88 k-points): 12 s on 16 vCPUs (AMD EPYC).", "r²SCAN single point with band energies, 2 runs (20 atoms, 48 k-points): 12 s (bands at 17 k-points) and 14 s (bands at 22 k-points) on 4 vCPUs (AMD EPYC).", "r²SCAN+SOC single point with band energies (20 atoms, 30 k-points, bands at 13 k-points): 17 s on 16 vCPUs (AMD EPYC).", "Together these used 19 vCPU-minutes."]}}